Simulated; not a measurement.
{"material": "amorphous Hf₀.₇Ga₀.₃O₁.₁₃N₀.₄₈ on GaN", "family": "amorphous insulators on GaN and silicon carbide", "design": {"channel": "GaN", "host": "Hf", "guest": "Ga", "share": 0.3, "nitrogen": 0.3}, "what": "one periodic stack of amorphous Hf₀.₇Ga₀.₃O₁.₁₃N₀.₄₈ and GaN(0001), with two interfaces", "formula": "Ga133Hf30H18N143O54", "method": "Quenched from the melt with the learned potential PET-MAD, and partly relaxed in r²SCAN with the channel's inner planes held. The barriers use this stack's line-up, HSE06 edges for the channel, and dielectric-dependent PBE0 edges for the vibrating glass. The channel is two mirrored halves, whose backs are capped with hydrogen and face each other across a gap.", "check_against_measurements": {"summary": "Barriers for holes were compared with 18 photoemission values from three groups, mostly of simple oxides on GaN. A change of insulator within one group's values was 0.63 eV off, against 1.03 eV for predicting no change, but among the metal oxides alone it was hardly better than predicting no change. Barriers for electrons failed the same check (1.6 eV off, no better than no change), and oxynitrides, the interface's own dipole and the other properties are unchecked.", "properties": {"barrier for holes": {"bar": "missed, with an error in a change of 0.63 eV, where 0.5 was allowed and predicting no change gives 1.03", "least_change_taken_as_resolved": "0.65 eV"}}, "failed": {"barrier for electrons": "an error in a change of 1.63 eV, against a bar of 0.50 and 1.60 for predicting no change"}}, "known_limit": "Against 12 measured cases on GaN and SiC, ten of this method's conduction edges were within about 0.8 eV, as often high as low. MgO's was about 3 eV too low, and that of an oxide of Al and Ti 1.5 eV too high. So a change in the barrier for electrons between insulators was no better than predicting none.", "caveats": ["By our own rule, a cell is partly crystallised if its cations' strongest Bragg peak is over half a perfect crystal's. Glassy ones have 0.15 to 0.4 of it, and some lie between.", "The hybrid's gaps of these glasses can miss those of real films by about 2 eV either way. Silica's is 9.9 eV against a measured 8.9 (Afanas'ev and Stesmans, 2000), and MgO's barriers on GaN are 2.3 eV for holes and 0.1 for electrons, against a measured 1.2 and 2.8 (Supardan and colleagues, 2019)."], "against_photoemission": "This very pair wasn't compared. In the check's HfO₂ on GaN, the barrier for holes is 0.31 eV above the median of 2 series of measurements (whose values span 1.3 eV). Nitrogen moves the valence edge, and this design may miss by another amount.", "quench_ps": 13.8, "partly_crystallised": false, "strongest_bragg_peak_of_the_cations": 0.223, "barriers_ev": {"electrons": 0.902, "holes": 0.476}, "r2scan_gap_at_one_k_point_ev": 2.213, "largest_force_left_ev_angstrom": 0.107, "structure_from_learned_potential": {"lattice_angstrom": [[9.567, 5.524, 0.0], [-9.567, 5.524, 0.0], [0.0, 0.0, 45.483]], "sites_fractional": [["Ga", 0.9965, 0.4997, 0.6152], ["Ga", 0.1619, 0.829, 0.6197], ["Ga", 0.9962, 0.9995, 0.6179], ["Ga", 0.1652, 0.3344, 0.6172], ["Ga", 0.3358, 0.6667, 0.6157], ["Ga", 0.3321, 0.1676, 0.6173], ["Ga", 0.5015, 0.5003, 0.6181], ["Ga", 0.6667, 0.8344, 0.6172], ["Ga", 0.4958, 0.9964, 0.6161], ["Ga", 0.662, 0.3262, 0.6158], ["Ga", 0.8312, 0.6652, 0.6186], ["Ga", 0.8329, 0.1686, 0.6178], ["N", 0.1667, 0.6655, 0.6029], ["N", 0.3279, 0.9981, 0.604], ["N", 0.1643, 0.1668, 0.6037], ["N", 0.3335, 0.498, 0.6033], ["N", 0.5012, 0.833, 0.6022], ["N", 0.4975, 0.3334, 0.6026], ["N", 0.6659, 0.6671, 0.6033], ["N", 0.8321, 0.0018, 0.6033], ["N", 0.6654, 0.1612, 0.6025], ["N", 0.8279, 0.4974, 0.6027], ["N", 0.9984, 0.8335, 0.6041], ["N", 0.9991, 0.333, 0.603], ["Ga", 0.1669, 0.6671, 0.5599], ["Ga", 0.332, 0.9995, 0.5604], ["Ga", 0.1663, 0.1665, 0.5602], ["Ga", 0.3337, 0.4995, 0.56], ["Ga", 0.5008, 0.8335, 0.5595], ["Ga", 0.4995, 0.3336, 0.5598], ["Ga", 0.6667, 0.6666, 0.5603], ["Ga", 0.8332, 0.0003, 0.5602], ["Ga", 0.6669, 0.1658, 0.5596], ["Ga", 0.8322, 0.5, 0.5598], ["Ga", 1.0, 0.8334, 0.5607], ["Ga", 0.9998, 0.3329, 0.5598], ["N", 0.0, 0.5, 0.5457], ["N", 0.1667, 0.8333, 0.5457], ["N", 0.0, 0.0, 0.5457], ["N", 0.1667, 0.3333, 0.5457], ["N", 0.3333, 0.6667, 0.5457], ["N", 0.3333, 0.1667, 0.5457], ["N", 0.5, 0.5, 0.5457], ["N", 0.6667, 0.8333, 0.5457], ["N", 0.5, 0.0, 0.5457], ["N", 0.6667, 0.3333, 0.5457], ["N", 0.8333, 0.6667, 0.5457], ["N", 0.8333, 0.1667, 0.5457], ["Ga", 0.0, 0.5, 0.5027], ["Ga", 0.1667, 0.8333, 0.5027], ["Ga", 0.0, 0.0, 0.5027], ["Ga", 0.1667, 0.3333, 0.5027], ["Ga", 0.3333, 0.6667, 0.5027], ["Ga", 0.3333, 0.1667, 0.5027], ["Ga", 0.5, 0.5, 0.5027], ["Ga", 0.6667, 0.8333, 0.5027], ["Ga", 0.5, 0.0, 0.5027], ["Ga", 0.6667, 0.3333, 0.5027], ["Ga", 0.8333, 0.6667, 0.5027], ["Ga", 0.8333, 0.1667, 0.5027], ["N", 0.1667, 0.6667, 0.4886], ["N", 0.3333, 1.0, 0.4886], ["N", 0.1667, 0.1667, 0.4886], ["N", 0.3333, 0.5, 0.4886], ["N", 0.5, 0.8333, 0.4886], ["N", 0.5, 0.3333, 0.4886], ["N", 0.6667, 0.6667, 0.4886], ["N", 0.8333, 1.0, 0.4886], ["N", 0.6667, 0.1667, 0.4886], ["N", 0.8333, 0.5, 0.4886], ["N", 0.0, 0.8333, 0.4886], ["N", 1.0, 0.3333, 0.4886], ["Ga", 0.1667, 0.6667, 0.4456], ["Ga", 0.3333, 1.0, 0.4456], ["Ga", 0.1667, 0.1667, 0.4456], ["Ga", 0.3333, 0.5, 0.4456], ["Ga", 0.5, 0.8333, 0.4456], ["Ga", 0.5, 0.3333, 0.4456], ["Ga", 0.6667, 0.6667, 0.4456], ["Ga", 0.8333, 1.0, 0.4456], ["Ga", 0.6667, 0.1667, 0.4456], ["Ga", 0.8333, 0.5, 0.4456], ["Ga", 0.0, 0.8333, 0.4456], ["Ga", 1.0, 0.3333, 0.4456], ["N", 0.0, 0.5, 0.4315], ["N", 0.1667, 0.8333, 0.4315], ["N", 0.0, 0.0, 0.4315], ["N", 0.1667, 0.3333, 0.4315], ["N", 0.3333, 0.6667, 0.4315], ["N", 0.3333, 0.1667, 0.4315], ["N", 0.5, 0.5, 0.4315], ["N", 0.6667, 0.8333, 0.4315], ["N", 0.5, 0.0, 0.4315], ["N", 0.6667, 0.3333, 0.4315], ["N", 0.8333, 0.6667, 0.4315], ["N", 0.8333, 0.1667, 0.4315], ["Ga", 0.0, 0.5, 0.3885], ["Ga", 0.1667, 0.8333, 0.3885], ["Ga", 0.0, 0.0, 0.3885], ["Ga", 0.1667, 0.3333, 0.3885], ["Ga", 0.3333, 0.6667, 0.3885], ["Ga", 0.3333, 0.1667, 0.3885], ["Ga", 0.5, 0.5, 0.3885], ["Ga", 0.6667, 0.8333, 0.3885], ["Ga", 0.5, 0.0, 0.3885], ["Ga", 0.6667, 0.3333, 0.3885], ["Ga", 0.8333, 0.6667, 0.3885], ["Ga", 0.8333, 0.1667, 0.3885], ["N", 0.1667, 0.6667, 0.3744], ["N", 0.3333, 1.0, 0.3744], ["N", 0.1667, 0.1667, 0.3744], ["N", 0.3333, 0.5, 0.3744], ["N", 0.5, 0.8333, 0.3744], ["N", 0.5, 0.3333, 0.3744], ["N", 0.6667, 0.6667, 0.3744], ["N", 0.8333, 1.0, 0.3744], ["N", 0.6667, 0.1667, 0.3744], ["N", 0.8333, 0.5, 0.3744], ["N", 0.0, 0.8333, 0.3744], ["N", 1.0, 0.3333, 0.3744], ["H", 0.3333, 1.0, 0.352], ["H", 0.1667, 0.1667, 0.352], ["H", 0.3333, 0.5, 0.352], ["H", 0.5, 0.8333, 0.352], ["H", 0.6667, 0.6667, 0.352], ["H", 0.6667, 0.1667, 0.352], ["H", 0.8333, 0.5, 0.352], ["H", 0.0, 0.8333, 0.352], ["H", 1.0, 0.3333, 0.352], ["Ga", 0.001, 0.4971, 0.9985], ["Ga", 0.1647, 0.8336, 0.9991], ["Ga", 0.9945, 0.996, 0.9979], ["Ga", 0.164, 0.3281, 0.9982], ["Ga", 0.3312, 0.6634, 0.0014], ["Ga", 0.3304, 0.1644, 0.9999], ["Ga", 0.5044, 0.4972, 0.0025], ["Ga", 0.6686, 0.8324, 0.0011], ["Ga", 0.498, 0.9929, 0.0026], ["Ga", 0.6647, 0.3283, 0.9968], ["Ga", 0.8316, 0.6632, 0.9955], ["Ga", 0.8325, 0.1659, 0.0004], ["N", 0.1645, 0.6651, 0.0133], ["N", 0.3315, 0.9978, 0.0139], ["N", 0.1636, 0.1621, 0.0134], ["N", 0.3335, 0.4962, 0.0133], ["N", 0.4983, 0.8269, 0.0148], ["N", 0.5009, 0.3283, 0.0138], ["N", 0.6696, 0.6651, 0.014], ["N", 0.8319, 0.9997, 0.0149], ["N", 0.6632, 0.1646, 0.0139], ["N", 0.832, 0.4963, 0.0112], ["N", 0.9958, 0.8288, 0.0124], ["N", 0.0032, 0.3352, 0.0142], ["Ga", 0.1657, 0.6663, 0.0568], ["Ga", 0.3325, 0.9996, 0.0571], ["Ga", 0.1658, 0.1659, 0.0565], ["Ga", 0.3327, 0.4988, 0.057], ["Ga", 0.5002, 0.8324, 0.0577], ["Ga", 0.5006, 0.3319, 0.057], ["Ga", 0.6683, 0.667, 0.057], ["Ga", 0.8339, 0.0004, 0.0572], ["Ga", 0.6669, 0.1675, 0.0569], ["Ga", 0.8331, 0.4998, 0.0556], ["Ga", 0.9988, 0.8327, 0.0559], ["Ga", 0.001, 0.3341, 0.0569], ["N", 0.0, 0.5, 0.0712], ["N", 0.1667, 0.8333, 0.0712], ["N", 0.0, 0.0, 0.0712], ["N", 0.1667, 0.3333, 0.0712], ["N", 0.3333, 0.6667, 0.0712], ["N", 0.3333, 0.1667, 0.0712], ["N", 0.5, 0.5, 0.0712], ["N", 0.6667, 0.8333, 0.0712], ["N", 0.5, 0.0, 0.0712], ["N", 0.6667, 0.3333, 0.0712], ["N", 0.8333, 0.6667, 0.0712], ["N", 0.8333, 0.1667, 0.0712], ["Ga", 0.0, 0.5, 0.1142], ["Ga", 0.1667, 0.8333, 0.1142], ["Ga", 0.0, 0.0, 0.1142], ["Ga", 0.1667, 0.3333, 0.1142], ["Ga", 0.3333, 0.6667, 0.1142], ["Ga", 0.3333, 0.1667, 0.1142], ["Ga", 0.5, 0.5, 0.1142], ["Ga", 0.6667, 0.8333, 0.1142], ["Ga", 0.5, 0.0, 0.1142], ["Ga", 0.6667, 0.3333, 0.1142], ["Ga", 0.8333, 0.6667, 0.1142], ["Ga", 0.8333, 0.1667, 0.1142], ["N", 0.1667, 0.6667, 0.1283], ["N", 0.3333, 1.0, 0.1283], ["N", 0.1667, 0.1667, 0.1283], ["N", 0.3333, 0.5, 0.1283], ["N", 0.5, 0.8333, 0.1283], ["N", 0.5, 0.3333, 0.1283], ["N", 0.6667, 0.6667, 0.1283], ["N", 0.8333, 1.0, 0.1283], ["N", 0.6667, 0.1667, 0.1283], ["N", 0.8333, 0.5, 0.1283], ["N", 0.0, 0.8333, 0.1283], ["N", 1.0, 0.3333, 0.1283], ["Ga", 0.1667, 0.6667, 0.1713], ["Ga", 0.3333, 1.0, 0.1713], ["Ga", 0.1667, 0.1667, 0.1713], ["Ga", 0.3333, 0.5, 0.1713], ["Ga", 0.5, 0.8333, 0.1713], ["Ga", 0.5, 0.3333, 0.1713], ["Ga", 0.6667, 0.6667, 0.1713], ["Ga", 0.8333, 1.0, 0.1713], ["Ga", 0.6667, 0.1667, 0.1713], ["Ga", 0.8333, 0.5, 0.1713], ["Ga", 0.0, 0.8333, 0.1713], ["Ga", 1.0, 0.3333, 0.1713], ["N", 0.0, 0.5, 0.1854], ["N", 0.1667, 0.8333, 0.1854], ["N", 0.0, 0.0, 0.1854], ["N", 0.1667, 0.3333, 0.1854], ["N", 0.3333, 0.6667, 0.1854], ["N", 0.3333, 0.1667, 0.1854], ["N", 0.5, 0.5, 0.1854], ["N", 0.6667, 0.8333, 0.1854], ["N", 0.5, 0.0, 0.1854], ["N", 0.6667, 0.3333, 0.1854], ["N", 0.8333, 0.6667, 0.1854], ["N", 0.8333, 0.1667, 0.1854], ["Ga", 0.0, 0.5, 0.2284], ["Ga", 0.1667, 0.8333, 0.2284], ["Ga", 0.0, 0.0, 0.2284], ["Ga", 0.1667, 0.3333, 0.2284], ["Ga", 0.3333, 0.6667, 0.2284], ["Ga", 0.3333, 0.1667, 0.2284], ["Ga", 0.5, 0.5, 0.2284], ["Ga", 0.6667, 0.8333, 0.2284], ["Ga", 0.5, 0.0, 0.2284], ["Ga", 0.6667, 0.3333, 0.2284], ["Ga", 0.8333, 0.6667, 0.2284], ["Ga", 0.8333, 0.1667, 0.2284], ["N", 0.1667, 0.6667, 0.2425], ["N", 0.3333, 1.0, 0.2425], ["N", 0.1667, 0.1667, 0.2425], ["N", 0.3333, 0.5, 0.2425], ["N", 0.5, 0.8333, 0.2425], ["N", 0.5, 0.3333, 0.2425], ["N", 0.6667, 0.6667, 0.2425], ["N", 0.8333, 1.0, 0.2425], ["N", 0.6667, 0.1667, 0.2425], ["N", 0.8333, 0.5, 0.2425], ["N", 0.0, 0.8333, 0.2425], ["N", 1.0, 0.3333, 0.2425], ["H", 0.3333, 1.0, 0.2649], ["H", 0.1667, 0.1667, 0.2649], ["H", 0.3333, 0.5, 0.2649], ["H", 0.5, 0.8333, 0.2649], ["H", 0.6667, 0.6667, 0.2649], ["H", 0.6667, 0.1667, 0.2649], ["H", 0.8333, 0.5, 0.2649], ["H", 0.0, 0.8333, 0.2649], ["H", 1.0, 0.3333, 0.2649], ["O", 0.7947, 0.8466, 0.7109], ["Hf", 0.6934, 0.4133, 0.7435], ["O", 0.9078, 0.4488, 0.7149], ["Hf", 0.9769, 0.6407, 0.6824], ["N", 0.3683, 0.4649, 0.7753], ["N", 0.6862, 0.5621, 0.7793], ["Hf", 0.5655, 0.1074, 0.6892], ["Hf", 0.8484, 0.3435, 0.9345], ["N", 0.1637, 0.1577, 0.7664], ["Hf", 0.6829, 0.6789, 0.682], ["Hf", 0.1139, 0.5809, 0.7409], ["N", 0.7281, 0.9071, 0.9033], ["Ga", 0.4984, 0.4181, 0.7951], ["Ga", 0.0289, 0.2028, 0.7497], ["N", 0.1735, 0.3257, 0.9559], ["O", 0.3902, 0.5757, 0.8671], ["O", 0.8099, 0.4653, 0.9008], ["Hf", 0.6569, 0.4982, 0.9297], ["Hf", 0.381, 0.3849, 0.8611], ["Hf", 0.7516, 0.7403, 0.7508], ["N", 0.5081, 0.5016, 0.6611], ["O", 0.5826, 0.293, 0.7074], ["O", 0.1114, 0.1384, 0.9069], ["Ga", 0.7083, 0.3838, 0.8631], ["O", 0.5409, 0.5173, 0.8326], ["Hf", 0.748, 0.0756, 0.876], ["O", 0.32, 0.6503, 0.9589], ["N", 0.2561, 0.9541, 0.7839], ["O", 0.9946, 0.0312, 0.6586], ["Hf", 0.499, 0.1233, 0.9374], ["O", 0.8413, 0.1842, 0.6596], ["Hf", 0.924, 0.6614, 0.8809], ["O", 0.9827, 0.8575, 0.893], ["Ga", 0.5079, 0.3368, 0.6732], ["O", 0.0324, 0.9719, 0.828], ["O", 0.0979, 0.404, 0.7607], ["O", 0.9397, 0.8555, 0.7647], ["O", 0.6085, 0.7967, 0.7613], ["O", 0.3126, 0.3369, 0.7087], ["O", 0.9706, 0.4843, 0.656], ["O", 0.3629, 0.0968, 0.9051], ["O", 0.1628, 0.029, 0.7119], ["O", 0.3413, 0.9287, 0.8522], ["O", 0.0132, 0.5128, 0.9543], ["O", 0.5126, 0.6615, 0.9168], ["Hf", 0.4373, 0.1341, 0.8608], ["Hf", 0.1246, 0.9185, 0.7473], ["Ga", 0.8617, 0.9629, 0.83], ["N", 0.4052, 0.9542, 0.7133], ["O", 0.2526, 0.1472, 0.8586], ["N", 0.8478, 0.2016, 0.9605], ["Hf", 0.2075, 0.1251, 0.8095], ["O", 0.0759, 0.7382, 0.723], ["Ga", 0.444, 0.1162, 0.7842], ["O", 0.4709, 0.9627, 0.6565], ["N", 0.8303, 0.6605, 0.6604], ["O", 0.493, 0.9699, 0.9613], ["O", 0.5444, 0.8556, 0.862], ["O", 0.734, 0.5884, 0.7203], ["O", 0.4891, 0.6331, 0.7139], ["O", 0.9718, 0.3659, 0.8143], ["Ga", 0.0665, 0.0306, 0.8733], ["Hf", 0.3549, 0.4962, 0.9407], ["O", 0.893, 0.24, 0.9026], ["O", 0.788, 0.3715, 0.7779], ["Hf", 0.181, 0.6936, 0.9348], ["O", 0.3678, 0.675, 0.6564], ["N", 0.3201, 0.7231, 0.7561], ["O", 0.3469, 0.1586, 0.9587], ["O", 0.6097, 0.2675, 0.654], ["Ga", 0.3235, 0.3104, 0.7486], ["O", 0.7304, 0.6451, 0.895], ["Hf", 0.9929, 0.171, 0.9376], ["O", 0.2246, 0.3199, 0.8262], ["Hf", 0.5334, 0.9313, 0.7443], ["N", 0.6827, 0.0472, 0.7118], ["N", 0.5825, 0.0773, 0.7756], ["O", 0.1732, 0.8299, 0.9584], ["Hf", 0.7777, 0.183, 0.7958], ["N", 0.4291, 0.2255, 0.8153], ["O", 0.5035, 0.4794, 0.9605], ["Ga", 0.4302, 0.6328, 0.7546], ["N", 0.1823, 0.5563, 0.7001], ["O", 0.6016, 0.0643, 0.9089], ["O", 0.6912, 0.8428, 0.6586], ["O", 0.9267, 0.0707, 0.8641], ["N", 0.9668, 0.9928, 0.957], ["Hf", 0.832, 0.8346, 0.9321], ["N", 0.5351, 0.3455, 0.8768], ["Hf", 0.8206, 0.0186, 0.6877], ["Hf", 0.1851, 0.4528, 0.8034], ["O", 0.3563, 0.7848, 0.9091], ["O", 0.8709, 0.1157, 0.7715], ["O", 0.0973, 0.6641, 0.8928], ["O", 0.6673, 0.8311, 0.9603], ["O", 0.7528, 0.0449, 0.8275], ["Hf", 0.9954, 0.3607, 0.6862], ["N", 0.1494, 0.7897, 0.6606], ["O", 0.354, 0.3736, 0.9076], ["O", 0.0491, 0.6373, 0.7808], ["O", 0.329, 0.1926, 0.6587], ["N", 0.6566, 0.3217, 0.9513], ["Hf", 0.5537, 0.8631, 0.9295], ["N", 0.0019, 0.1907, 0.7083], ["O", 0.1633, 0.3487, 0.6597], ["N", 0.8018, 0.6521, 0.9534], ["O", 0.6647, 0.2009, 0.8541], ["N", 0.2516, 0.6501, 0.8218], ["N", 0.8429, 0.55, 0.8392], ["Ga", 0.9219, 0.5018, 0.8057], ["Hf", 0.6019, 0.7161, 0.8745], ["Hf", 0.3381, 0.5146, 0.6846], ["O", 0.7495, 0.7751, 0.8383], ["Ga", 0.2768, 0.1901, 0.9243], ["O", 0.4869, 0.2954, 0.7587], ["Hf", 0.1576, 0.1584, 0.6844], ["Ga", 0.7303, 0.617, 0.8193], ["Hf", 0.3343, 0.7528, 0.8623], ["Hf", 0.3114, 0.7992, 0.6817], ["Ga", 0.2472, 0.7728, 0.7925]]}, "structure_after_r2scan": {"lattice_angstrom": [[9.567, 5.524, 0.0], [-9.567, 5.524, 0.0], [0.0, 0.0, 45.483]], "sites_fractional": [["Ga", 0.9981, 0.5021, 0.6157], ["Ga", 0.1646, 0.8317, 0.6201], ["Ga", 0.9989, 0.0033, 0.6187], ["Ga", 0.1671, 0.3377, 0.6179], ["Ga", 0.3377, 0.6696, 0.6161], ["Ga", 0.3343, 0.1711, 0.6179], ["Ga", 0.5036, 0.5037, 0.6186], ["Ga", 0.6691, 0.8377, 0.6175], ["Ga", 0.4981, 0.9992, 0.6165], ["Ga", 0.6638, 0.3291, 0.6159], ["Ga", 0.8339, 0.6684, 0.619], ["Ga", 0.8348, 0.1713, 0.6182], ["N", 0.1684, 0.6677, 0.6031], ["N", 0.3304, 0.0014, 0.6043], ["N", 0.1665, 0.1702, 0.6041], ["N", 0.3352, 0.5007, 0.6036], ["N", 0.5031, 0.8358, 0.6024], ["N", 0.4992, 0.3363, 0.6028], ["N", 0.6682, 0.6702, 0.6035], ["N", 0.8347, 0.0048, 0.6036], ["N", 0.6672, 0.164, 0.6027], ["N", 0.8299, 0.5, 0.6029], ["N", 0.0009, 0.8369, 0.6044], ["N", 0.001, 0.3357, 0.6033], ["Ga", 0.1671, 0.6674, 0.5601], ["Ga", 0.3322, 0.9999, 0.5607], ["Ga", 0.1665, 0.167, 0.5606], ["Ga", 0.3338, 0.4998, 0.5603], ["Ga", 0.5011, 0.8338, 0.5597], ["Ga", 0.4995, 0.334, 0.56], ["Ga", 0.667, 0.667, 0.5605], ["Ga", 0.8336, 0.0007, 0.5604], ["Ga", 0.6671, 0.166, 0.5598], ["Ga", 0.8325, 0.5005, 0.56], ["Ga", 0.0003, 0.8339, 0.561], ["Ga", 0.0002, 0.3333, 0.5601], ["N", 0.0, 0.5, 0.5457], ["N", 0.1667, 0.8333, 0.5457], ["N", 0.0, 0.0, 0.5457], ["N", 0.1667, 0.3333, 0.5457], ["N", 0.3333, 0.6667, 0.5457], ["N", 0.3333, 0.1667, 0.5457], ["N", 0.5, 0.5, 0.5457], ["N", 0.6667, 0.8333, 0.5457], ["N", 0.5, 0.0, 0.5457], ["N", 0.6667, 0.3333, 0.5457], ["N", 0.8333, 0.6667, 0.5457], ["N", 0.8333, 0.1667, 0.5457], ["Ga", 0.0, 0.5, 0.5027], ["Ga", 0.1667, 0.8333, 0.5027], ["Ga", 0.0, 0.0, 0.5027], ["Ga", 0.1667, 0.3333, 0.5027], ["Ga", 0.3333, 0.6667, 0.5027], ["Ga", 0.3333, 0.1667, 0.5027], ["Ga", 0.5, 0.5, 0.5027], ["Ga", 0.6667, 0.8333, 0.5027], ["Ga", 0.5, 0.0, 0.5027], ["Ga", 0.6667, 0.3333, 0.5027], ["Ga", 0.8333, 0.6667, 0.5027], ["Ga", 0.8333, 0.1667, 0.5027], ["N", 0.1667, 0.6667, 0.4886], ["N", 0.3333, 1.0, 0.4886], ["N", 0.1667, 0.1667, 0.4886], ["N", 0.3333, 0.5, 0.4886], ["N", 0.5, 0.8333, 0.4886], ["N", 0.5, 0.3333, 0.4886], ["N", 0.6667, 0.6667, 0.4886], ["N", 0.8333, 1.0, 0.4886], ["N", 0.6667, 0.1667, 0.4886], ["N", 0.8333, 0.5, 0.4886], ["N", 0.0, 0.8333, 0.4886], ["N", 1.0, 0.3333, 0.4886], ["Ga", 0.1667, 0.6667, 0.4456], ["Ga", 0.3333, 1.0, 0.4456], ["Ga", 0.1667, 0.1667, 0.4456], ["Ga", 0.3333, 0.5, 0.4456], ["Ga", 0.5, 0.8333, 0.4456], ["Ga", 0.5, 0.3333, 0.4456], ["Ga", 0.6667, 0.6667, 0.4456], ["Ga", 0.8333, 1.0, 0.4456], ["Ga", 0.6667, 0.1667, 0.4456], ["Ga", 0.8333, 0.5, 0.4456], ["Ga", 0.0, 0.8333, 0.4456], ["Ga", 1.0, 0.3333, 0.4456], ["N", 0.0, 0.5, 0.4315], ["N", 0.1667, 0.8333, 0.4315], ["N", 0.0, 0.0, 0.4315], ["N", 0.1667, 0.3333, 0.4315], ["N", 0.3333, 0.6667, 0.4315], ["N", 0.3333, 0.1667, 0.4315], ["N", 0.5, 0.5, 0.4315], ["N", 0.6667, 0.8333, 0.4315], ["N", 0.5, 0.0, 0.4315], ["N", 0.6667, 0.3333, 0.4315], ["N", 0.8333, 0.6667, 0.4315], ["N", 0.8333, 0.1667, 0.4315], ["Ga", 0.0, 0.5, 0.3885], ["Ga", 0.1667, 0.8333, 0.3885], ["Ga", 0.0, 0.0, 0.3885], ["Ga", 0.1667, 0.3333, 0.3885], ["Ga", 0.3333, 0.6667, 0.3885], ["Ga", 0.3333, 0.1667, 0.3885], ["Ga", 0.5, 0.5, 0.3885], ["Ga", 0.6667, 0.8333, 0.3885], ["Ga", 0.5, 0.0, 0.3885], ["Ga", 0.6667, 0.3333, 0.3885], ["Ga", 0.8333, 0.6667, 0.3885], ["Ga", 0.8333, 0.1667, 0.3885], ["N", 0.1667, 0.6667, 0.3744], ["N", 0.3333, 1.0, 0.3744], ["N", 0.1667, 0.1667, 0.3744], ["N", 0.3333, 0.5, 0.3744], ["N", 0.5, 0.8333, 0.3744], ["N", 0.5, 0.3333, 0.3744], ["N", 0.6667, 0.6667, 0.3744], ["N", 0.8333, 1.0, 0.3744], ["N", 0.6667, 0.1667, 0.3744], ["N", 0.8333, 0.5, 0.3744], ["N", 0.0, 0.8333, 0.3744], ["N", 1.0, 0.3333, 0.3744], ["H", 0.3333, 1.0, 0.352], ["H", 0.1667, 0.1667, 0.352], ["H", 0.3333, 0.5, 0.352], ["H", 0.5, 0.8333, 0.352], ["H", 0.6667, 0.6667, 0.352], ["H", 0.6667, 0.1667, 0.352], ["H", 0.8333, 0.5, 0.352], ["H", 0.0, 0.8333, 0.352], ["H", 1.0, 0.3333, 0.352], ["Ga", 0.0024, 0.499, 0.9987], ["Ga", 0.166, 0.8354, 0.9995], ["Ga", 0.9945, 0.9966, 0.9976], ["Ga", 0.1651, 0.3265, 0.996], ["Ga", 0.3305, 0.6623, 0.001], ["Ga", 0.3319, 0.1657, 0.0013], ["Ga", 0.5037, 0.4986, 0.0016], ["Ga", 0.6676, 0.8326, 0.0009], ["Ga", 0.5001, 0.994, 0.0016], ["Ga", 0.6651, 0.3306, 0.9965], ["Ga", 0.8304, 0.6635, 0.995], ["Ga", 0.8344, 0.1692, 0.0], ["N", 0.1655, 0.6665, 0.0135], ["N", 0.3343, 0.9987, 0.0141], ["N", 0.1635, 0.1623, 0.0134], ["N", 0.3329, 0.4955, 0.013], ["N", 0.4974, 0.8275, 0.0145], ["N", 0.5025, 0.3316, 0.0139], ["N", 0.6692, 0.6657, 0.0139], ["N", 0.8316, 0.0011, 0.0145], ["N", 0.6639, 0.1661, 0.0136], ["N", 0.8328, 0.4974, 0.0112], ["N", 0.996, 0.8294, 0.0123], ["N", 0.0067, 0.3369, 0.0137], ["Ga", 0.1659, 0.6665, 0.0568], ["Ga", 0.3332, 0.9996, 0.0571], ["Ga", 0.1653, 0.1662, 0.0564], ["Ga", 0.3324, 0.4983, 0.0566], ["Ga", 0.5, 0.8325, 0.0575], ["Ga", 0.5012, 0.3329, 0.057], ["Ga", 0.6681, 0.6669, 0.0568], ["Ga", 0.8338, 0.0007, 0.0569], ["Ga", 0.6668, 0.1676, 0.0567], ["Ga", 0.833, 0.5, 0.0555], ["Ga", 0.9985, 0.8326, 0.0558], ["Ga", 0.0019, 0.3344, 0.0564], ["N", 0.0, 0.5, 0.0712], ["N", 0.1667, 0.8333, 0.0712], ["N", 0.0, 0.0, 0.0712], ["N", 0.1667, 0.3333, 0.0712], ["N", 0.3333, 0.6667, 0.0712], ["N", 0.3333, 0.1667, 0.0712], ["N", 0.5, 0.5, 0.0712], ["N", 0.6667, 0.8333, 0.0712], ["N", 0.5, 0.0, 0.0712], ["N", 0.6667, 0.3333, 0.0712], ["N", 0.8333, 0.6667, 0.0712], ["N", 0.8333, 0.1667, 0.0712], ["Ga", 0.0, 0.5, 0.1142], ["Ga", 0.1667, 0.8333, 0.1142], ["Ga", 0.0, 0.0, 0.1142], ["Ga", 0.1667, 0.3333, 0.1142], ["Ga", 0.3333, 0.6667, 0.1142], ["Ga", 0.3333, 0.1667, 0.1142], ["Ga", 0.5, 0.5, 0.1142], ["Ga", 0.6667, 0.8333, 0.1142], ["Ga", 0.5, 0.0, 0.1142], ["Ga", 0.6667, 0.3333, 0.1142], ["Ga", 0.8333, 0.6667, 0.1142], ["Ga", 0.8333, 0.1667, 0.1142], ["N", 0.1667, 0.6667, 0.1283], ["N", 0.3333, 1.0, 0.1283], ["N", 0.1667, 0.1667, 0.1283], ["N", 0.3333, 0.5, 0.1283], ["N", 0.5, 0.8333, 0.1283], ["N", 0.5, 0.3333, 0.1283], ["N", 0.6667, 0.6667, 0.1283], ["N", 0.8333, 1.0, 0.1283], ["N", 0.6667, 0.1667, 0.1283], ["N", 0.8333, 0.5, 0.1283], ["N", 0.0, 0.8333, 0.1283], ["N", 1.0, 0.3333, 0.1283], ["Ga", 0.1667, 0.6667, 0.1713], ["Ga", 0.3333, 1.0, 0.1713], ["Ga", 0.1667, 0.1667, 0.1713], ["Ga", 0.3333, 0.5, 0.1713], ["Ga", 0.5, 0.8333, 0.1713], ["Ga", 0.5, 0.3333, 0.1713], ["Ga", 0.6667, 0.6667, 0.1713], ["Ga", 0.8333, 1.0, 0.1713], ["Ga", 0.6667, 0.1667, 0.1713], ["Ga", 0.8333, 0.5, 0.1713], ["Ga", 0.0, 0.8333, 0.1713], ["Ga", 1.0, 0.3333, 0.1713], ["N", 0.0, 0.5, 0.1854], ["N", 0.1667, 0.8333, 0.1854], ["N", 0.0, 0.0, 0.1854], ["N", 0.1667, 0.3333, 0.1854], ["N", 0.3333, 0.6667, 0.1854], ["N", 0.3333, 0.1667, 0.1854], ["N", 0.5, 0.5, 0.1854], ["N", 0.6667, 0.8333, 0.1854], ["N", 0.5, 0.0, 0.1854], ["N", 0.6667, 0.3333, 0.1854], ["N", 0.8333, 0.6667, 0.1854], ["N", 0.8333, 0.1667, 0.1854], ["Ga", 0.0, 0.5, 0.2284], ["Ga", 0.1667, 0.8333, 0.2284], ["Ga", 0.0, 0.0, 0.2284], ["Ga", 0.1667, 0.3333, 0.2284], ["Ga", 0.3333, 0.6667, 0.2284], ["Ga", 0.3333, 0.1667, 0.2284], ["Ga", 0.5, 0.5, 0.2284], ["Ga", 0.6667, 0.8333, 0.2284], ["Ga", 0.5, 0.0, 0.2284], ["Ga", 0.6667, 0.3333, 0.2284], ["Ga", 0.8333, 0.6667, 0.2284], ["Ga", 0.8333, 0.1667, 0.2284], ["N", 0.1667, 0.6667, 0.2425], ["N", 0.3333, 1.0, 0.2425], ["N", 0.1667, 0.1667, 0.2425], ["N", 0.3333, 0.5, 0.2425], ["N", 0.5, 0.8333, 0.2425], ["N", 0.5, 0.3333, 0.2425], ["N", 0.6667, 0.6667, 0.2425], ["N", 0.8333, 1.0, 0.2425], ["N", 0.6667, 0.1667, 0.2425], ["N", 0.8333, 0.5, 0.2425], ["N", 0.0, 0.8333, 0.2425], ["N", 1.0, 0.3333, 0.2425], ["H", 0.3333, 1.0, 0.2649], ["H", 0.1667, 0.1667, 0.2649], ["H", 0.3333, 0.5, 0.2649], ["H", 0.5, 0.8333, 0.2649], ["H", 0.6667, 0.6667, 0.2649], ["H", 0.6667, 0.1667, 0.2649], ["H", 0.8333, 0.5, 0.2649], ["H", 0.0, 0.8333, 0.2649], ["H", 1.0, 0.3333, 0.2649], ["O", 0.7969, 0.8547, 0.7113], ["Hf", 0.6954, 0.4227, 0.7443], ["O", 0.915, 0.459, 0.7157], ["Hf", 0.9823, 0.6484, 0.6829], ["N", 0.3717, 0.4791, 0.7768], ["N", 0.6876, 0.5746, 0.7802], ["Hf", 0.5702, 0.1158, 0.6895], ["Hf", 0.8503, 0.3572, 0.9345], ["N", 0.1648, 0.1694, 0.7677], ["Hf", 0.6886, 0.6861, 0.6824], ["Hf", 0.117, 0.5912, 0.7419], ["N", 0.7642, 0.9669, 0.9113], ["Ga", 0.5027, 0.4337, 0.7952], ["Ga", 0.0271, 0.2121, 0.7513], ["N", 0.1779, 0.3171, 0.9535], ["O", 0.3801, 0.5685, 0.8673], ["O", 0.816, 0.4769, 0.9009], ["Hf", 0.6505, 0.4985, 0.9282], ["Hf", 0.3805, 0.3734, 0.8606], ["Hf", 0.7542, 0.7525, 0.7513], ["N", 0.5122, 0.5087, 0.6617], ["O", 0.5892, 0.3029, 0.7079], ["O", 0.1077, 0.1499, 0.9058], ["Ga", 0.7129, 0.3908, 0.862], ["O", 0.5528, 0.5331, 0.8374], ["Hf", 0.7497, 0.0874, 0.8747], ["O", 0.3127, 0.6442, 0.9589], ["N", 0.2614, 0.9708, 0.7859], ["O", 0.0007, 0.039, 0.6591], ["Hf", 0.4922, 0.1291, 0.9378], ["O", 0.8438, 0.1896, 0.6598], ["Hf", 0.9286, 0.6693, 0.8806], ["O", 0.9824, 0.8638, 0.8932], ["Ga", 0.5123, 0.3441, 0.6737], ["O", 0.0349, 0.9814, 0.8289], ["O", 0.1022, 0.416, 0.7621], ["O", 0.9427, 0.8651, 0.7653], ["O", 0.6124, 0.81, 0.7621], ["O", 0.3133, 0.3463, 0.7097], ["O", 0.9733, 0.4904, 0.6564], ["O", 0.3426, 0.0956, 0.9085], ["O", 0.1655, 0.0396, 0.7136], ["O", 0.3601, 0.9335, 0.8525], ["O", 0.0155, 0.5215, 0.9551], ["O", 0.5306, 0.6717, 0.9156], ["Hf", 0.4397, 0.1263, 0.8693], ["Hf", 0.1285, 0.9266, 0.7484], ["Ga", 0.8638, 0.9731, 0.8292], ["N", 0.4109, 0.9658, 0.7138], ["O", 0.2592, 0.1425, 0.8592], ["N", 0.8515, 0.2138, 0.9604], ["Hf", 0.2117, 0.1289, 0.8094], ["O", 0.0782, 0.7475, 0.7237], ["Ga", 0.4516, 0.1371, 0.7862], ["O", 0.476, 0.9689, 0.6569], ["N", 0.8354, 0.6667, 0.6608], ["O", 0.5044, 0.9792, 0.9598], ["O", 0.5567, 0.854, 0.8688], ["O", 0.7343, 0.5973, 0.7214], ["O", 0.4908, 0.6431, 0.7148], ["O", 0.9766, 0.3785, 0.8158], ["Ga", 0.0682, 0.0378, 0.8733], ["Hf", 0.3559, 0.5016, 0.9381], ["O", 0.8864, 0.2547, 0.9017], ["O", 0.7913, 0.3853, 0.7791], ["Hf", 0.1826, 0.6991, 0.9349], ["O", 0.3718, 0.6807, 0.6565], ["N", 0.3248, 0.738, 0.7569], ["O", 0.3476, 0.1638, 0.9606], ["O", 0.6139, 0.2754, 0.6543], ["Ga", 0.3238, 0.3223, 0.7499], ["O", 0.7331, 0.6531, 0.8938], ["Hf", 0.9606, 0.1517, 0.9338], ["O", 0.2226, 0.3233, 0.8279], ["Hf", 0.5382, 0.9464, 0.7455], ["N", 0.6859, 0.0549, 0.7124], ["N", 0.5865, 0.0944, 0.7766], ["O", 0.1817, 0.8372, 0.959], ["Hf", 0.7754, 0.1958, 0.7993], ["N", 0.4346, 0.2544, 0.8158], ["O", 0.4992, 0.4835, 0.9598], ["Ga", 0.4335, 0.6466, 0.7556], ["N", 0.1874, 0.5668, 0.7009], ["O", 0.5763, 0.082, 0.9022], ["O", 0.6961, 0.8484, 0.6587], ["O", 0.9251, 0.0778, 0.8638], ["N", 0.9655, 0.9911, 0.9568], ["Hf", 0.8296, 0.8348, 0.932], ["N", 0.544, 0.3444, 0.8798], ["Hf", 0.8232, 0.0263, 0.6883], ["Hf", 0.1888, 0.46, 0.8051], ["O", 0.3591, 0.7841, 0.9102], ["O", 0.8744, 0.132, 0.775], ["O", 0.1049, 0.674, 0.8922], ["O", 0.6569, 0.8238, 0.9607], ["O", 0.7429, 0.0407, 0.8278], ["Hf", 0.9996, 0.3692, 0.687], ["N", 0.156, 0.7956, 0.6611], ["O", 0.3579, 0.3762, 0.9067], ["O", 0.0557, 0.6533, 0.7816], ["O", 0.3321, 0.2001, 0.6593], ["N", 0.6555, 0.327, 0.9514], ["Hf", 0.5636, 0.8711, 0.9279], ["N", 0.0036, 0.1982, 0.7093], ["O", 0.1667, 0.356, 0.6604], ["N", 0.798, 0.6499, 0.953], ["O", 0.6881, 0.2201, 0.8494], ["N", 0.2566, 0.6593, 0.8227], ["N", 0.8495, 0.5618, 0.8394], ["Ga", 0.9292, 0.5142, 0.8061], ["Hf", 0.5911, 0.693, 0.8704], ["Hf", 0.3428, 0.5228, 0.6854], ["O", 0.7518, 0.7854, 0.8374], ["Ga", 0.2546, 0.2018, 0.9306], ["O", 0.4907, 0.3107, 0.7585], ["Hf", 0.1612, 0.1669, 0.6855], ["Ga", 0.741, 0.6299, 0.8193], ["Hf", 0.3362, 0.7534, 0.8638], ["Hf", 0.3182, 0.8062, 0.6825], ["Ga", 0.2544, 0.7853, 0.7937]]}, "definitions": "The barrier for holes is the channel's valence edge less the insulator's, and that for electrons is the insulator's conduction edge less the channel's. By our own rule, the glass's valence edge passes over one filled level for every 20 anions, which in oxides usually puts it 0.2 to 0.7 eV under the highest, and with nitrogen can put it further. Its conduction edge passes over up to as many empty levels that are spread over fewer than ten atoms.", "run_times": ["r²SCAN and HSE06 on the channel's crystal (4 atoms): 11 s on 16 vCPUs (Intel Xeon).", "melt, quench and vibrations of the glass with PET-MAD, 6 runs (107 atoms): 1,888 to 2,049 s each on 4 vCPUs (AMD EPYC).", "r²SCAN relaxation of the glass in the DFT code, 6 runs (107 atoms): 468 to 764 s each on 16 vCPUs (Intel Xeon).", "levels of the glass in the DFT code, once with HSE06 and twice with dielectric-dependent PBE0, 6 runs (107 atoms): 777 to 1,648 s each on 16 vCPUs (Intel Xeon).", "melt and quench of the insulator on the channel with PET-MAD, 10 runs (288 atoms): 1,226 to 1,923 s each on 16 vCPUs (AMD EPYC, Intel Xeon).", "r²SCAN relaxation of the stack in the DFT code, 10 runs (378 atoms): 568 to 1,302 s each on 16 vCPUs (Intel Xeon)."]}